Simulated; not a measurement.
{"formula": "Cr3RuRh2", "space_group": "P4/mmm", "property": "optical response and colour of a metal", "method": {"name": "r²SCAN", "program": "dft", "known_error": "In our tests on 21 metals, its reflectance near 633 nm missed the measured one by 4 percentage points in the median, but by 19 to 28 in copper, TiN and AuAl₂, and in an earlier test by 38 in VN."}, "notes": ["The spectrum is that of independent particles, without local fields or spin–orbit coupling. The free electrons' damping isn't calculated, but taken as 0.1 eV. The transitions between bands are smeared by 0.1 eV, and their lifetimes, which would smooth peaks and dips, are left out.", "A reflectance is a flat surface's at normal incidence, and the colour is that of its mirror reflection in daylight. They and ε are means over polarisations. The film is free-standing and has that mean ε, and the sunlight is AM1.5G. The sphere is far smaller than the wavelength, and a value for a range is a mean over photon energy. The dip is the lowest clear local minimum from 390 to 750 nm, and its place is only rough.", "These are the figures of the magnetic order that is given, and can change much with that order. The plasma energy and colour can be far off if the moments are false.", "The lowest plasmon is taken as the first energy at which ε₁ rises through zero with an ε₂ under 2, or under 5 if that zero is sharp. The strongest peak of energy loss can lie far higher. Over 8 eV ε₁ often grazes zero, so the plasmon can be many eV wide, and another zero could have counted. Its energy hasn't been tested against measurement.", "The remaining notes are on the crystal's structure and ground state.", "r²SCAN puts the magnetic metals Cr, Fe and Co too low in energy beside many of their compounds, so one that has been made can seem unstable, most of all where that element is among its competing phases.", "r²SCAN can give a metal moments that are too large, or that the real one lacks, and can choose the wrong order.", "r²SCAN's large moments on Cr made several metals' volumes over 5% too large in our tests."], "structure": {"cell": {"a": 2.714, "c": 11.007}, "sites": [["Cr", "1a", 0, 0, 0], ["Cr", "2g", 0, 0, 0.3341], ["Ru", "1d", 0.5, 0.5, 0.5], ["Rh", "2h", 0.5, 0.5, 0.1677]], "relaxed_in": "r²SCAN", "starting_structure": "a calculated one from the Alexandria database"}, "values": {"unscreened_plasma_energy_of_free_electrons_eV": 4.91, "least_unscreened_plasma_energy_over_polarisations_eV": 4.48, "polarisation_of_plasmon_and_onset": "across c", "lowest_plasmon_eV": 10.75, "interband_onset_eV": null, "reflectance_percent": {"450 nm": 57, "550 nm": 61, "633 nm": 71, "650 nm": 71}, "permittivity_at_633_nm": {"ε1": -16, "ε2": 25}, "dip_in_reflectance": {"wavelength_nm": 470, "reflectance_percent": 56}, "interband_ε2": {"0.5 eV": 101, "0.75 eV": 90, "1 eV": 74, "1.25 eV": 53, "1.5 eV": 43, "2 eV": 23, "3 eV": 24, "5 eV": 7.9}, "plasmonic_quality_−ε1/ε2_at_633_nm": 0.66, "colour_CIELAB": {"L*": 83, "a*": 5, "b*": 5, "C*": 7}, "sunlight_absorbed_by_an_opaque_piece_percent": 30, "daylight_through_a_10_nm_film_percent": 20, "width_of_hyperbolic_range_eV": 0.0, "absorption_of_a_small_sphere_in_water_um2_per_um3": {"400 to 700 nm": 11, "700 to 1350 nm": 2.7}, "mean_interband_ε2_from_800_to_2500_nm": 71}, "ground_state": {"method": "r²SCAN", "program": "dft", "energy_above_hull_meV_per_atom": 66, "magnetic_order": "antiferromagnetic"}, "notes_on_the_results": {"notes": ["The free electrons' plasma energy is 4.91 eV (5.1 across c and 4.5 along c). The plasmon is given for light polarised across c, where the crystal conducts best. With the transitions between bands, the lowest plasmon lies at 10.75 eV, where that polarisation's ε₁ rises through zero and ε₂, with the free electrons' part, is 1.5.", "Up to 8 eV, the mean ε₂ of the transitions between bands has a local peak of 24 at 3.0 eV. For light polarised across c, the ε₂ of the transitions between bands is already over 1 at 0.3 eV, the lowest energy that is looked at, so no onset is given. A clear window, in which it stays under 1 just above the plasmon, is looked for only where the plasmon lies under 5 eV.", "At 633 nm, by axis, ε is −20 + 25i across c and −8.7 + 23i along c. Depending on the polarisation, it reflects 74% across c and 64% along c, a contrast of 10 points.", "The absorption of a small sphere of it in water has no strong, clear peak between 0.5 and 5 eV, but rises to 56 μm² per μm³ by 5 eV. The sphere's plasmon needs ε₁ near −3.5 and a small ε₂.", "From 2.50 eV to 2.81 eV, ε₁ is negative for one polarisation and positive for another. But to count as hyperbolic it has to be larger in size than ε₂ in both, and no such range is 0.05 eV wide. Within that stretch it comes nearest at 2.68 eV, where ε is −2.6 + 21i across c and 2.7 + 23i along c."]}, "run_times": {"this_property": ["r²SCAN single point with independent-particle optics (12 atoms, 588 k-points, 147-point k-mesh for the optics, 206 bands, k·p interpolation between the k-points, spin-polarised): 1.8 min on 16 vCPUs (Intel Xeon)."]}}